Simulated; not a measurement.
{"formula": "CsSb(PO4)2", "space_group": "P-3", "property": "point defect", "of": {"defect": "Cs vacancy"}, "method": {"name": "r²SCAN supercell at one k-point, searched from several starting structures in PBEsol, corrected for its size, and set against HSE06's band edges", "program": "VASP 6.6.1, with our DFT code for the band edges and the permittivity, and pydefect 0.10.1 for the correction", "known_error": "This sort of defect wasn't checked systematically, but donors' levels deeper than 0.1 eV were 0.4 eV from measured ones on average, and anion vacancies' 0.6 eV, and localised holes were up to 0.8 eV too deep; formation energies were 0.5 eV off for Schottky and Frenkel pairs, nearly all in halides, and a like calculation of neutral oxygen vacancies was 0.8 eV off."}, "notes": ["Charges from +3 to −1 were calculated, in a supercell of 48 atoms whose images lie 9.7 Å apart. There, at one mean-value k-point, away from Γ, VASP relaxed 15 defect structures with PBEsol, and then, with r²SCAN, the best at each charge that the defect held. A relaxation stops, often at its first step in the second functional, once it is predicted to gain under 4 meV more in the first or 8 meV in the second, and that gain is counted. One that runs out of steps may have up to 50 meV left. The size correction (after Kumagai and Oba) uses a static permittivity of 6.0 to 6.7 by axis.", "The remaining notes are on the crystal's structure and ground state.", "The gap in r²SCAN is typically 20 to 30% too narrow, by our tests."], "caution": "Some of these results are doubtful; see the notes after them.", "structure": {"cell": {"a": 4.851, "c": 9.269}, "sites": [["Cs", "1a", 0, 0, 0], ["Sb", "1b", 0, 0, 0.5], ["P", "2d", "1/3", "2/3", 0.3123], ["O", "2d", "1/3", "2/3", 0.1528], ["O", "6g", 0.0551, 0.3498, 0.3745]], "relaxed_in": "r²SCAN", "starting_structure": "a measured one from the Crystallography Open Database"}, "values": {"host_band_gap_eV": 5.24, "stable_charges": [0, -1], "further_charges_may_be_stable": true, "transition_levels": [{"charges": "0/-1", "above_valence_band_eV": 1.77, "below_conduction_band_eV": 3.47, "kind": "hole localised at the defect"}], "formation_energy_with_fermi_level_at_valence_band_top_eV": {"0": 1.6, "-1": 3.37}, "formation_energy_with_fermi_level_in_mid_gap_eV": 0.75, "growth_for_these_energies": {"favours_the_defect": "most", "chemical_potentials_from_elements_at_0_K_eV": {"Cs": -4.61}, "in_equilibrium_with": ["O₂ gas at 1000 K and 1 bar", "solid SbP₂O₇ from the Materials Project"]}, "opposite_growth": {"chemical_potentials_from_elements_at_0_K_eV": {"Cs": -2.94}, "in_equilibrium_with": ["solid CsPO₃ from the Materials Project", "solid Cs₂Sb₃O(PO₄)₃", "solid Cs₂SbO₂(PO₄) (structure by analogy)"], "adds_to_formation_energy_eV": 1.67}, "unpaired_electrons": {"0": 1, "-1": 0}, "capture_of_a_carrier": {"charge_before": 0, "captures": "electron", "zero_phonon_line_eV": 3.47, "relaxation_energy_eV": 1.34, "mean_phonon_energy_meV": 97, "huang_rhys_factor": 13.9, "classical_barrier_to_nonradiative_capture_eV": 0.84, "emission_peak_if_radiative_eV": 2.13, "emission_width_at_300_K_eV": 0.87}}, "ground_state": {"method": "r²SCAN", "program": "our DFT code", "energy_above_hull_meV_per_atom": 0, "magnetic_order": "none"}, "notes_on_the_results": {"notes": ["Aligned by the mean electrostatic potential, HSE06's valence-band top lies 0.84 eV below r²SCAN's, and its conduction-band bottom 0.40 eV above r²SCAN's, whose gap is 4.00 eV with the supercell's settings. These values leave out spin–orbit coupling, which hardly changes the ground state's gap. Unless it is said below, a deep level stays put while those edges move, so its depth changes by that edge's shift.", "At the level (0/−1) the hole is localised on a single O (one with 2 Cs and 1 P neighbours). Its energy is taken from the orbital that it empties, in the distorted cell with that orbital filled, since r²SCAN would spread it out, and moves with the valence-band top from r²SCAN to HSE06. It isn't known whether the defect can turn positive, since no starting structure put a second hole into the first one's distortion.", "At a charge of −1, its 12 nearest O (at first 3.14 to 3.81 Å away) move about 0.05 Å outwards. At a charge of 0 the defect has the localised hole. 80% of its orbital is on one O, with 10% on another O nearby. The first O's bond to P, of 1.47 Å, lengthens by 0.09 Å, and its 2 bonds to Cs, of 3.08 Å, lengthen by between 0.10 and 0.26 Å.", "At a charge of 0 the defect can capture an electron from the conduction-band bottom, which frees 3.47 eV. The atoms then move, by 3.2 amu^½ Å in mass-weighted distance, and give 1.34 eV to phonons, so the emission peaks at 2.13 eV. Of that relaxation, 0.48 eV is the correction for the cell's size, mostly for the ions' polarisation beyond it. The motion and its forces are only those within the cell. By the forces that set off that motion, the phonons' mean energy is 97 meV, and so the Huang–Rhys factor is 14. That makes the band 0.85 eV wide at half its height in the cold, and 0.87 eV at 300 K. The two states' parabolas cross 0.84 eV up, which is the classical barrier to capture without light. Any error in HSE06's gap passes into these energies. Stiff modes rule the phonons' mean energy, so the Huang–Rhys factor is a lower bound. The electron is taken from its band's edge, though by this method it first traps itself in this crystal, by 1.34 eV, which would lower the zero-phonon line by as much. In our tests in GaN, this method's emission peaks were 0.15 to 0.9 eV too low.", "These further numbers aren't settled. A state at a charge of +1 isn't counted, since this method can't put a further, loosely held hole on the same footing as the trapped first one. If it is counted, then by r²SCAN's own states, at +3, +1, 0 and −1, without the trapped one, (+1/−1) lies 0.56 eV above the valence-band top. A carrier in a wide orbital is counted from its band edge there, and moves with it from r²SCAN to HSE06. The energy of so spread a hole depends on the cell. At its one k-point, the perfect crystal's highest filled level lies 0.04 eV below the valence-band top.", "By this method a hole also traps itself in the perfect crystal, by 1.06 eV, so no more than the rest of its depth binds it to the defect.", "O₂ is taken as no richer than at 1000 K and 1 bar, and all else is at 0 K. With the Fermi level less than 1.87 eV below the conduction-band bottom its energy is below zero, so it would form until it had pushed the Fermi level back.", "HSE06 often makes so wide a gap too narrow, by a few tenths of an eV or, in the widest, by over 2 eV, so levels may lie further from one edge or both than is given, and one just inside the true gap may be missed. The edges' error also passes into the formation energies of charged states, and of those with a shallow or localised carrier."]}, "run_times": {"this_property": ["Our DFT code, r²SCAN single point (12 atoms, 75 k-points): 6 s on 4 vCPUs (AMD EPYC).", "Our DFT code, HSE06 single point with band energies (12 atoms, 32 k-points, bands at 1 k-point): 22 s on 16 vCPUs (AMD EPYC).", "Our DFT code, r²SCAN single point with band energies (12 atoms, 144 k-points, bands at 4 k-points): 9 s on 4 vCPUs (AMD EPYC).", "Our DFT code, r²SCAN DFPT Γ-point phonons, permittivity and Born charges with their ground state (12 atoms, 75 k-points, further k-points of its own for the field's response): 21 s on 16 vCPUs (AMD EPYC).", "pydefect, finite-size charge corrections, 25 runs: 1 to 3 s each on 4 vCPUs, summing to 54 s.", "Its runs, timed or not, include those on the perfect crystal, and any on an element, but not those behind its hull of competing phases."]}}